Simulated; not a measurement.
{"formula": "HfMnAl2", "space_group": "P4/mmm", "property": "Bader charges", "method": {"name": "r²SCAN, with Bader's analysis of the density", "program": "our DFT code", "known_error": "In our tests on over 100 crystals, our DFT code's and VASP's mean charges of an element differed by 0.01 e in the median, and by about 0.3 e at most, in perchlorates, where our DFT code's match a calculation with all the electrons."}, "notes": ["A Bader charge is not an oxidation state: in a salt it's usually smaller, and in an alloy it also counts how the atoms share the space.", "Our own script averages the atoms' charges, and gives any maximum of the density on a bond between two like atoms of a non-metal or metalloid to those atoms.", "Electrons between the atoms, as in an electride, count as an atom's unless the density has a maximum there.", "The values leave out spin–orbit coupling.", "The remaining notes are on the crystal's structure and ground state.", "r²SCAN can give a metal moments that are too large, or that the real one lacks, and can choose the wrong order."], "caution": "The crystal's structure or ground state is in some doubt; see the notes after the results.", "structure": {"cell": {"a": 4.078, "c": 4.002}, "sites": [["Hf", "1a", 0, 0, 0], ["Mn", "1c", 0.5, 0.5, 0], ["Al", "2e", 0, 0.5, 0.5]], "relaxed_in": "r²SCAN", "starting_structure": "a calculated one from the Alexandria database"}, "values": {"mean_charges_e": {"Hf": 0.86, "Mn": -0.34, "Al": -0.26}, "mean_basin_volumes_Å3": {"Hf": 16.4, "Mn": 16.6, "Al": 16.8}}, "ground_state": {"method": "r²SCAN", "program": "our DFT code", "energy_above_hull_meV_per_atom": 83, "magnetic_order": "antiferromagnetic"}, "notes_on_the_results": {"notes": ["The remaining notes are on the crystal's structure and ground state.", "In its magnetic order, a distortion strains the crystal by up to 0.3%, which is averaged out in the structure that is given."]}, "run_times": {"this_property": ["Our DFT code, r²SCAN single point with Bader charges (8 atoms, 1,728 k-points, spin-polarised): 65 s on 16 vCPUs (Intel Xeon)."]}}